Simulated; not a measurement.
{"fragment": "CO2", "formula": "CO2", "face": "tetragonal MoSi₂(112)", "about": "Part of a network of reactions for the thermal atomic layer deposition of MoSi2 on itself. The slab was cut from the crystal at rev-vdW-DF2's lattice (a = 3.215, c = 7.867 Å), and is 8.3 Å thick, with its lowest 57% of atoms held and Si outermost. In rev-vdW-DF2 it had the lowest surface energy of 19 endings of 9 low-index faces that aren't polar, each in its smallest cell, at chemical potentials midway between those of the film's equilibria with its two neighbouring solids. In rev-vdW-DF2's tests of this slab with Cl, CO and an adatom, a finer k-mesh than the energies' moved an energy of adsorption by up to 0.02 eV (1.8%), a wider cell (where the site was the same) by 0.03 eV (2.3%), and more held layers by 0.09 eV (7.4%), where the percentages are of those energies' mean size. Its outer atoms shift off their symmetric places, in patterns that lie within 0.02 eV a cell of one another. The film is taken to be this form of the crystal, though it may grow in another, or be amorphous.", "method": "Plane-wave PAW DFT. rev-vdW-DF2 made the structures and vibrations, from starts that learned potentials proposed, and r²SCAN+rVV10, optB88-vdW and RPBE are single points on those structures. optB88-vdW is close kin to rev-vdW-DF2, so their agreement shows little, and RPBE has no dispersion, so it binds large fragments too weakly. A star marks what is adsorbed. Each fragment is alone in its cell on a clean face, where a film that grows is crowded and rough. Energies are electronic, with no zero-point energy unless they say so. The slab is Mo24Si60, with its lowest 48 atoms held, in a cell of 1.24 nm² by 25 Å, with a dipole correction. Its k-mesh is 2×2 shifted for structures and 3×3 for energies, which are extrapolated from a Gaussian smearing of 0.2 eV. Each energy had a search for lower electronic states. rev-vdW-DF2's also tested for a magnet, and the other methods have spin only where it found one. Free molecules and solids were relaxed in rev-vdW-DF2 too, in cells and meshes of their own, and each method has one cutoff for them and the slab. Atoms count as bonded within 1.22 times the sum of their covalent radii plus 0.1 Å, and hollows of different stacking aren't told apart. Wavenumbers are with the slab held still, so by the reduced mass the stretch of a bond to one of its atoms is too low, by up to about half where that atom is much the lighter.", "search": "The learned potential PET-MAD relaxed 112 starts, which were made by docking it at random sites. It then tried 64 changes to the lowest. Another learned potential relaxed 144 more starts. DFT relaxed 5 of the proposed structures.", "known_errors": ["Against 9 binding energies of H, O and small molecules on Ru, Rh and Ir, derived from measurements, the mean absolute error was 0.33 eV (29% of the mean size) in rev-vdW-DF2, 0.49 (43%) in r²SCAN+rVV10, 0.33 (29%) in optB88-vdW and 0.29 (25%) in RPBE. In rev-vdW-DF2, all of them were too strong. RPBE's error is mostly that of NH₃ and two alkanes, which it binds too weakly or not at all. In rev-vdW-DF2, 7 differences between them of over 0.2 eV (0.61 on average) were 25% off, and 100% had the right sign. So rev-vdW-DF2 missed our pass mark (0.2 eV and 25%, with differences under 50% off and 85% right in sign). Trends between faces are barely tested. No measured case had a halogen, a precursor or a large ligand, or was on Mo or a compound.", "A random 75 early fragments were searched again, about three times as hard and from another seed. In rev-vdW-DF2 that found a state over 0.1 eV lower (3% of a mean formation energy) in 6 of them, by at most 0.8 eV. The larger ones among them had had about 50 to 65 starts on PET-MAD, where later ones have 112."], "first_starts_that_became_something_else_on_PET-MAD": {"CO* + O*": 14}, "adsorption_energy_eV": {"reaction": "CO2(g) → CO2*", "rev-vdW-DF2": -0.85, "r²SCAN+rVV10": -0.92, "optB88-vdW": -0.83, "RPBE": -0.12, "range": "0.80 eV, 118% of their mean size (0.09 eV without RPBE)", "signs": "agree"}, "formation_energy_eV": {"reaction": "2 H2O(g) + CH4(g) → CO2* + 4 H2(g)", "rev-vdW-DF2": 1.13, "r²SCAN+rVV10": 1.4, "optB88-vdW": 1.04, "RPBE": 1.9, "range": "0.86 eV, 63% of their mean size (0.36 eV without RPBE)", "signs": "agree"}, "desorption": {"about": "Whole, by detailed balance with an ideal gas, assuming that every collision sticks with no barrier, on 15 sites a nm². It may react sooner. The adsorbate's atoms vibrate harmonically on a rigid slab, with imaginary modes and those under 50 cm⁻¹ raised to that, which understates the entropy of what is loosely bound.", "°C": [200, 300, 400], "rev-vdW-DF2_zero_point_change_on_adsorbing_eV": 0.0, "free_energy_of_adsorption_at_10_Pa_eV": {"rev-vdW-DF2": [0.35, 0.61, 0.86], "r²SCAN+rVV10": [0.28, 0.54, 0.79], "optB88-vdW": [0.37, 0.62, 0.87]}, "log10_rate_constant_per_s": {"rev-vdW-DF2": [7.9, 9.4, 10.4], "r²SCAN+rVV10": [7.1, 8.8, 9.9], "optB88-vdW": [8.0, 9.5, 10.6], "range": [0.9, 0.7, 0.7]}, "unbound_at_this_structure_or_too_weakly_bound_for_a_rate_in": ["RPBE"]}, "in_rev-vdW-DF2": {"bonded": "O to 1 Si (×2); C to 1 Mo and 1 Si", "bonds_to_the_slab_Å": {"O1–Si(s)": [1.97], "C2–Mo(s)": [2.14], "C2–Si(s)": [2.32], "O3–Si(s)": [1.8]}, "own_bonds_Å": {"O1–C2": 1.29, "C2–O3": 1.34}, "bader_charge_e": -1.46, "bader_charges_e": {"O1": -1.24, "C2": 1.05, "O3": -1.27}, "work_function_eV": {"clean": 4.58, "with_it": 4.86}, "d_band_centre_of_the_bonded_atoms_when_clean_eV": -0.28, "largest_move_of_a_slab_atom_Å": 0.23, "wavenumbers_cm-1": "139 205 235 363 439 512 717 1116 1294", "poses_and_their_eV_above_it_on_the_structures_mesh": [["O to 1 Si (×2); C to 1 Mo and 1 Si", 0.0], ["O to 1 Si (×2); C to 1 Mo and 2 Si", 0.11], ["O to 1 Si (×2); C to 1 Si", 0.25], ["C to 1 Si; O to 1 Si", 0.32]], "structure_Å": "O1 0.00 0.00 1.69; C2 -0.78 -0.75 0.98; O3 -1.56 -1.66 1.58; Si(s) 0.99 0.78 0.18; Mo(s) -0.83 -0.57 -1.15; Si(s) -2.16 -2.36 0.04"}, "run_times": ["a search for a fragment's poses with the learned potential PET-MAD (87 atoms): 587 s on 16 vCPUs (AMD EPYC).", "relaxations with a learned potential, and not DFT (87 atoms): 23 s on one shared H100.", "rev-vdW-DF2 relaxation of a slab, 6 runs (84 to 87 atoms): 23 to 131 s each on 16 vCPUs (AMD EPYC).", "rev-vdW-DF2 single point on a slab, with a search for lower electronic states, 3 runs (84 to 87 atoms): 16 to 278 s each on 16 vCPUs (AMD EPYC).", "r²SCAN+rVV10 single point on a slab, with a search for lower electronic states, 2 runs (84 to 87 atoms): 92 to 158 s each on 16 vCPUs (AMD EPYC).", "optB88-vdW single point on a slab, with a search for lower electronic states, 2 runs (84 to 87 atoms): 29 to 88 s each on 16 vCPUs (AMD EPYC).", "RPBE single point on a slab, with a search for lower electronic states, 2 runs (84 to 87 atoms): 41 to 43 s each on 16 vCPUs (AMD EPYC).", "rev-vdW-DF2 force constants of an adsorbate by finite differences in the DFT code (87 atoms): 368 s on 16 vCPUs (AMD EPYC)."]}